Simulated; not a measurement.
{"formula": "BaAg2SnTeS3", "space_group": "P1", "property": "orbital make-up of the electronic states", "method": {"name": "r²SCAN+rVV10, with Löwdin's projections of the states", "program": "our DFT code", "known_error": "In our tests on 61 crystals, our DFT code and VASP agreed within 0.05 eV on a centre and 1 point on a share nine times in ten, but another choice of orbitals often changes a share by 10 to 60% of itself, and typically moves a centre by 0.1 eV, or by 0.3 for an early metal's d and 0.7 for a metal's p."}, "notes": ["Our DFT code projects the states on free atoms' orbitals, made orthogonal by Löwdin's method, and our own script averages over energy, so counts and shares are approximate.", "A shell's centre is the mean energy of the middle 80% of its filled states, over all its element's atoms, and its marks are the means around their 10% and 90% points. Its count includes its share of the bonds, so a formally empty shell has one too.", "The shares of the highest filled and the lowest empty state are means over any states that are degenerate with them. Those within 0.3 eV can differ, since a flatter band nearby can outweigh that state.", "The rest of the states lies in shells that aren't named, such as most elements' outer s, or in no orbital, as between the atoms. At the lowest empty state it is so large that the named shells are a poor description. Most metals' empty p shells aren't projected on, so their neighbours' counts and shares take in part of that weight.", "The empty d shell of Ba is projected on for the shares, and not for the counts.", "The d shell of Ba is wide enough to take in part of the neighbours' states, so its weight in the filled states can be too high.", "These states are calculated without spin–orbit coupling, which would split Ba 5p, Sn 5p and Te 5p.", "The remaining notes are on the crystal's structure and ground state.", "r²SCAN+rVV10 puts Cu's and Ag's filled d levels too high, so such a compound's gap is typically 0.6 to 1.1 eV too narrow, and can close."], "structure": {"cell": {"a": 6.389, "b": 6.461, "c": 6.669, "alpha": 112.55, "beta": 114.4, "gamma": 99.25}, "sites": [["Ag", "1a", 0, 0, 0], ["Ag", "1a", 0.3959, 0.3337, 0.018], ["Ba", "1a", 0.2113, 0.6538, 0.5408], ["Sn", "1a", 0.661, 0.1116, 0.4729], ["Te", "1a", 0.0372, 0.5102, 0.9189], ["S", "1a", 0.2908, 0.143, 0.4709], ["S", "1a", 0.6545, 0.1035, 0.1055], ["S", "1a", 0.7195, 0.7677, 0.5132]], "relaxed_in": "r²SCAN+rVV10", "starting_structure": "a calculated one from the Open Quantum Materials Database"}, "values": {"filled_shells": {"Ag 4d": {"electrons_per_atom": 9.8, "centre_eV": -4.21, "lower_mark_eV": -5.3, "upper_mark_eV": -2.6}, "Ba 5p": {"electrons_per_atom": 6.0, "centre_eV": -13.64, "lower_mark_eV": -14.2, "upper_mark_eV": -12.9}, "Sn 5s": {"electrons_per_atom": 1.2, "centre_eV": -9.33, "lower_mark_eV": -14.4, "upper_mark_eV": -6.3}, "Sn 5p": {"electrons_per_atom": 2.1, "centre_eV": null, "lower_mark_eV": null, "upper_mark_eV": -3.0}, "Te 5s": {"electrons_per_atom": 1.8, "centre_eV": -11.53, "lower_mark_eV": -12.3, "upper_mark_eV": -7.7}, "Te 5p": {"electrons_per_atom": 4.7, "centre_eV": -2.94, "lower_mark_eV": -5.6, "upper_mark_eV": -1.3}, "S 3p": {"electrons_per_atom": 4.9, "centre_eV": -3.47, "lower_mark_eV": -6.0, "upper_mark_eV": -1.7}}, "shares_within_0.3_eV_of_the_valence_band_top_percent": {"S 3p": 46, "Ag 4d": 25, "Te 5p": 21, "Sn 5p": 1, "Ba 5d": 1, "the rest": 5}, "shares_within_0.3_eV_of_the_conduction_band_bottom_percent": {"Sn 5s": 25, "S 3p": 24, "Te 5p": 11, "Ba 5d": 10, "Ag 4d": 2, "Sn 5p": 2, "Te 5s": 2, "the rest": 24}, "shares_of_the_highest_filled_state_percent": {"S 3p": 49, "Ag 4d": 25, "Te 5p": 21, "Sn 5s": 1, "the rest": 4}, "shares_of_the_lowest_empty_state_percent": {"S 3p": 16, "Sn 5s": 12, "Te 5p": 7, "Te 5s": 6, "Ag 4d": 4, "Ba 5d": 3, "the rest": 52}}, "ground_state": {"method": "r²SCAN+rVV10", "program": "our DFT code", "energy_above_hull_meV_per_atom": 56, "magnetic_order": "none"}, "notes_on_the_results": {"notes": ["Part of Sn 5p lies far down, among the s bands, which pull its lower mark down to −13.5 eV, and can pull its centre too, which comes out at −6.53 eV, so neither is given as a value.", "Energies are from the valence-band top, and states are counted down to −12 eV, or −17 for Ba 5p, Sn 5s, Sn 5p, Te 5s, Te 5p and S 3p. A shell may have gaps between its marks, so its centre is a mean and needn't be a level. Weight in a distant band can pull a mark far out, and the centre too.", "The highest energy at which Ba 5p holds most of the states is −13.43 eV, with no empty range between that and the next filled states."]}, "run_times": {"this_property": ["Our DFT code, r²SCAN+rVV10 single point with density of states, 2 runs (8 atoms, 6×6×6 k-mesh, 1,210-point k-mesh for the density of states): 76 to 91 s each on 16 vCPUs (AMD EPYC).", "Of these, the runs added for the analysis of the shells (methods run: r²SCAN+rVV10) used 20 vCPU-minutes.", "Of these, the runs added for the analysis of the band edges (methods run: r²SCAN+rVV10) used 24 vCPU-minutes.", "A calculation may also rest on runs that weren't added for it."]}}